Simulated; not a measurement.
{"formula": "SrPdIn", "space_group": "C2/m", "property": "electric field gradients and quadrupole couplings", "method": {"name": "r²SCAN", "program": "our DFT code", "known_error": "In our tests on 74 crystals, 83 quadrupole couplings of various elements lay typically 10% from the measured ones, and within 25% four times in five, though small ones can be far off."}, "notes": ["The gradients are for atoms at rest. Vzz is the tensor's principal value of largest size. A coupling is the size of eQVzz/h, for the isotope's tabulated quadrupole moment Q (Stone, IAEA, INDC(NDS)-0833, 2021).", "Spin–orbit coupling is left out, which can move the gradients at and beside In. In our tests it moved some heavy elements' by next to nothing, and Bi's in Bi₂Se₃ by over half.", "The gradient at Pd is what is left of large parts that cancel. In our repeats of gradients over 0.3 × 10²¹ V/m² that passed our other checks, our DFT code's and VASP's sizes differed by over a quarter at 3 of 36 sites of Pd and 12 of 55 of Pt."], "caution": "Some of these results are doubtful; see the notes after them.", "structure": {"cell": {"a": 12.423, "b": 4.572, "c": 5.705, "beta": 99.82}, "sites": [["Sr", "4i", 0.1222, 0, 0.3175], ["Pd", "4i", 0.2087, 0, 0.8649], ["In", "4i", 0.4079, 0, 0.1895]], "relaxed_in": "r²SCAN", "starting_structure": "a calculated one from the Alexandria database"}, "values": {"sites": {"Sr": {"Vzz_1e21_V_per_m2": -4.1, "asymmetry": 0.01, "isotope": "87Sr", "quadrupole_coupling_size_MHz": 30.2, "highest_NQR_line_MHz": 5.04}, "Pd": {"Vzz_1e21_V_per_m2": 11.5, "asymmetry": 0.14, "isotope": "105Pd", "quadrupole_coupling_size_MHz": 184, "highest_NQR_line_MHz": 55.0}, "In": {"Vzz_1e21_V_per_m2": 9.13, "asymmetry": 0.48, "Vzz_axis": "at 86° to its shortest bond (to Pd)", "isotope": "115In", "quadrupole_coupling_size_MHz": 170, "highest_NQR_line_MHz": 27.9}}}, "ground_state": {"method": "r²SCAN", "program": "our DFT code", "energy_above_hull_meV_per_atom": 26, "magnetic_order": "none"}, "notes_on_the_results": {"notes": ["By Löwdin's projections, In's p orbital along the axis of Vzz holds 0.70 electrons, and the two across it 0.75 each on average. These counts move charge from anions to cations, so they compare only between sites with like neighbours, and to about 0.03 electron. In our tests an imbalance of under 0.2 electron followed the gradient poorly.", "At Sr and Pd, a coarser mesh of k-points may change the gradient by up to a quarter, or by 0.04 × 10²¹ V/m² where it is small.", "The remaining notes are on the crystal's structure and ground state.", "The crystal lies 26 meV per atom above another structure of this formula, one from the Materials Project in space group Pnma."]}, "run_times": {"this_property": ["Our DFT code, r²SCAN single point with electric field gradients, 2 runs (6 atoms): 20 s (1,200 k-points) and 50 s (2,700 k-points) on 16 vCPUs (Intel Xeon).", "Our DFT code, r²SCAN single point (6 atoms, 576 k-points): 50 s on 4 vCPUs (Intel Xeon).", "Together these used 22 vCPU-minutes."]}}